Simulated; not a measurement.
{"material": "amorphous As₂₆Sb₁₈Ge₁₄Se₄₂", "family": "selector and phase-change alloys", "design": {"base": "Se", "second": "Sb", "second_percent": 18, "third": "Ge", "third_percent": 14, "fourth": "As", "fourth_percent": 26}, "nominal_atomic_percent": {"As": 26.0, "Ge": 14.0, "Sb": 18.0, "Se": 42.0}, "method": "One cell of this glass, which learned potentials quenched from the melt and DFT then relaxed. One cell's values scatter about the glass's. The melts were cooled under a load, which was chosen to bring six trial glasses near their measured densities. So fast a quench leaves more disorder than a real glass has, and the composition may really crystallise or unmix. VASP then calculated the cells in r²SCAN+rVV10 at one k-point, without spin. A cell counts as relaxed if no force is over 0.15 eV/Å. A learned potential proposes how the ions follow a strain or a field, and directions in which it slides are pinned. That can leave one cell's modulus a fifth too high. The moduli are Voigt's averages, an upper bound. Neighbours are counted within 0.4 Å of the sum of their covalent radii but not across four-membered rings, and their means are over the atoms. The mean bond length averages each kind of bond's median. The formation energy is from the elements' crystals and molecules, whose runs had their own cutoff and k-meshes, with no correction. The electrons' responses are plain r²SCAN's. The spectrum is of independent electrons on a finer mesh, with the empty bands raised by HSE06's shift. Tauc's line is fitted where α is 100,000 to 400,000 per cm. The index is at 1550 nm, from that spectrum alone. The index leaves out the defects' absorption, below the Tauc gap or under 0.25 eV in r²SCAN. A nearly gapless cell's index can be a fifth from the others'.", "check_against_measurements": {"summary": "Against measurements on chalcogenide films and glasses, this method's mean error, and its root-mean-square error in a change, were: density 3% low and 4% (32 cases, and 1 with no value); Young's modulus 14% low and 20% (32 cases); index 7% high and 11% (18 cases); dielectric constant κ 4% high and 24% (8 cases, and 2 with no value); Tauc gap 22% low and 29% (27 cases). Over amorphous materials of all sorts, they were 1% high and 2% for 50 bond lengths, and 1% high and 13% for 53 coordination numbers. Between like materials the Tauc gap did no better than predicting no change. There were too few cases to judge dielectric constant κ. No formation energy or thermal conductivity was compared.", "properties": {"density": {"bar": "met", "least_change_taken_as_resolved": "10%"}, "Young's modulus": {"bar": "missed, with an error in a change of 20%, against a bar of 13% and 44% for predicting no change", "least_change_taken_as_resolved": "22%"}, "refractive index": {"bar": "missed, with an error in a change of 11%, against a bar of 3.5% and 22% for predicting no change", "least_change_taken_as_resolved": "13%"}, "mean bond length": {"bar": "missed, with an error in a change of 2.7% among films, against a bar of 2% and 22% for predicting no change", "least_change_taken_as_resolved": "4%"}, "mean coordination number": {"bar": "missed, with an error in a change of 13% (15% among films), against a bar of 10% and 69% for predicting no change", "least_change_taken_as_resolved": "17%"}}, "failed": {"Tauc gap, between like materials": "an error in a change of 29%, against a bar of 9% and 24% for predicting no change"}}, "atoms_in_the_cell": {"As": 26, "Ge": 14, "Sb": 18, "Se": 42}, "density_g_per_cm3": 4.932, "youngs_modulus_gpa": 23.377, "mean_coordination": 2.76, "mean_bond_length_angstrom": 2.531, "formation_energy_ev_per_atom": -0.07, "refractive_index": 3.677, "tauc_gap_ev": 0.959, "bulk_modulus_gpa": 17.43, "shear_modulus_gpa": 9.157, "hse06_gap_between_levels_at_gamma_ev": 0.538, "failures": ["It gave no response to a field. Its ε∞ was very uneven or far too large, as a level in the gap can make it, and is left out."], "structure_from_the_learned_potential": {"cubic_cell_side_angstrom": 14.185, "positions_angstrom": {"As": [[1.686, 13.102, 0.455], [7.753, 11.392, 1.172], [9.65, 8.681, 9.62], [4.91, 1.74, 6.555], [8.101, 8.482, 4.33], [1.237, 4.707, 8.909], [10.151, 12.402, 9.65], [3.658, 4.822, 9.638], [6.206, 9.853, 0.007], [7.554, 3.187, 8.649], [6.94, 13.961, 9.356], [7.018, 5.593, 8.686], [1.477, 7.175, 8.52], [9.627, 3.069, 7.234], [9.555, 7.83, 0.995], [10.212, 5.461, 6.659], [4.235, 10.155, 1.529], [12.215, 8.421, 9.367], [5.638, 13.653, 7.282], [12.504, 5.497, 7.584], [7.789, 11.603, 9.592], [3.895, 6.801, 8.162], [7.107, 7.593, 0.553], [9.313, 0.477, 8.945], [7.192, 12.737, 5.568], [1.478, 12.497, 12.259]], "Ge": [[7.174, 1.717, 0.919], [7.67, 10.969, 7.236], [0.479, 9.359, 1.155], [9.369, 6.364, 8.821], [10.879, 11.906, 7.319], [13.646, 4.062, 5.944], [4.047, 12.545, 0.854], [4.613, 13.438, 3.176], [9.843, 2.916, 1.544], [9.053, 9.72, 2.424], [3.373, 0.659, 4.905], [13.702, 6.626, 3.357], [12.832, 11.625, 2.307], [0.174, 11.667, 8.835]], "Sb": [[1.149, 8.169, 11.062], [13.436, 2.601, 0.39], [8.306, 3.39, 11.199], [0.494, 0.72, 11.675], [9.911, 6.486, 3.973], [5.514, 8.521, 9.527], [2.522, 3.895, 12.846], [10.194, 13.839, 3.438], [1.0, 1.362, 7.916], [4.751, 6.734, 5.368], [5.762, 13.251, 13.041], [3.706, 13.249, 10.924], [0.437, 8.517, 6.292], [11.753, 3.243, 8.895], [3.493, 2.624, 2.001], [10.49, 9.197, 13.088], [6.654, 2.918, 4.886], [2.947, 11.591, 8.326]], "Se": [[12.58, 0.545, 13.265], [7.676, 3.96, 1.457], [10.265, 13.869, 6.104], [3.507, 9.91, 10.396], [9.38, 11.513, 13.581], [13.219, 4.333, 3.6], [5.451, 11.525, 4.333], [7.017, 5.68, 6.283], [1.609, 7.166, 4.344], [5.647, 1.664, 13.344], [5.878, 9.407, 7.103], [8.701, 7.909, 11.697], [12.019, 7.886, 4.494], [13.25, 10.34, 10.559], [2.592, 4.853, 1.086], [9.321, 0.86, 0.389], [12.944, 6.899, 11.066], [9.739, 9.94, 6.601], [13.1, 10.863, 0.072], [13.67, 7.184, 1.048], [3.201, 6.222, 11.589], [6.593, 7.219, 2.93], [2.599, 9.868, 6.284], [9.601, 1.188, 11.228], [1.815, 4.161, 6.627], [2.138, 1.262, 14.18], [10.352, 2.348, 3.764], [0.54, 10.499, 3.252], [10.854, 10.927, 3.494], [4.496, 4.293, 4.269], [2.55, 9.232, 14.15], [13.507, 13.9, 9.362], [11.297, 4.238, 0.293], [12.976, 1.836, 6.368], [10.387, 4.953, 10.569], [1.718, 1.935, 3.74], [12.762, 13.908, 2.867], [14.155, 4.11, 12.53], [1.808, 13.609, 6.273], [13.15, 11.362, 6.765], [6.642, 0.651, 3.057], [3.218, 1.421, 10.078]]}}, "structure_relaxed_by_dft": {"cubic_cell_side_angstrom": 14.183, "positions_angstrom": {"As": [[1.65, 13.012, 0.387], [7.726, 11.273, 1.027], [9.946, 9.536, 9.964], [4.871, 1.593, 6.503], [8.076, 8.629, 4.365], [1.215, 4.826, 9.039], [10.344, 12.017, 9.88], [3.645, 4.902, 9.764], [6.121, 9.798, 14.06], [7.338, 3.477, 8.843], [7.038, 14.124, 9.338], [7.139, 5.934, 8.567], [1.526, 7.263, 8.664], [9.328, 2.788, 7.553], [9.455, 7.659, 0.94], [10.041, 5.385, 6.571], [4.257, 10.061, 1.553], [12.134, 8.636, 9.263], [5.683, 13.584, 7.334], [12.322, 5.525, 7.424], [7.889, 11.759, 9.694], [3.895, 6.822, 8.231], [7.166, 7.479, 0.061], [9.361, 0.682, 8.914], [7.219, 12.697, 5.621], [1.537, 12.511, 12.162]], "Ge": [[7.091, 1.621, 0.891], [7.743, 10.968, 7.344], [0.485, 9.234, 1.14], [9.531, 6.852, 8.576], [10.955, 11.88, 7.383], [13.613, 4.041, 5.977], [4.031, 12.465, 0.827], [4.675, 13.28, 3.137], [9.788, 2.878, 1.561], [9.006, 9.59, 2.307], [3.441, 0.475, 4.818], [13.688, 6.574, 3.348], [12.774, 11.505, 2.19], [0.33, 11.673, 8.593]], "Sb": [[1.072, 8.297, 11.146], [13.273, 2.521, 0.424], [8.262, 3.687, 11.321], [0.657, 0.87, 11.806], [9.832, 6.5, 4.103], [5.463, 8.502, 9.646], [2.638, 3.959, 13.187], [10.218, 13.783, 3.425], [1.089, 1.111, 7.526], [4.931, 7.024, 5.251], [5.749, 13.206, 13.014], [3.754, 13.384, 10.888], [0.414, 8.4, 6.373], [11.574, 3.444, 9.047], [3.787, 2.999, 2.294], [10.275, 9.013, 12.778], [6.595, 2.632, 4.754], [3.026, 11.485, 8.131]], "Se": [[12.486, 0.583, 13.108], [7.568, 3.849, 1.598], [10.316, 13.814, 6.11], [3.448, 10.054, 10.403], [9.278, 11.4, 13.383], [13.343, 4.255, 3.606], [5.482, 11.399, 4.416], [6.951, 5.584, 6.201], [1.578, 7.154, 4.33], [5.586, 1.62, 13.257], [6.068, 9.248, 7.191], [8.063, 7.797, 11.965], [12.041, 7.849, 4.47], [13.524, 10.411, 10.413], [2.523, 5.058, 1.37], [9.278, 0.827, 0.39], [12.863, 7.102, 11.023], [9.766, 9.956, 6.584], [13.116, 10.68, 14.158], [13.631, 7.078, 1.018], [3.177, 6.198, 11.777], [6.382, 7.448, 3.102], [2.689, 9.637, 6.286], [9.628, 1.503, 11.154], [1.743, 4.279, 6.738], [1.847, 1.227, 0.119], [10.422, 2.279, 3.75], [0.504, 10.432, 3.193], [10.82, 10.812, 3.389], [4.622, 4.361, 4.36], [2.606, 9.053, 0.033], [13.744, 13.856, 9.208], [11.159, 4.239, 0.252], [13.05, 1.747, 6.305], [10.286, 5.227, 10.521], [1.898, 1.897, 3.71], [12.759, 13.791, 2.764], [0.086, 4.055, 12.65], [1.752, 13.291, 5.902], [13.202, 11.276, 6.629], [6.781, 0.291, 2.939], [3.322, 1.686, 10.579]]}}, "run_times": ["melt and quench on a learned NEP in LAMMPS, and an anneal on PET-MAD-S 1.6, 6 runs (100 atoms): 1,190 to 1,218 s each on 4 vCPUs (AMD EPYC).", "r²SCAN+rVV10 relaxation in VASP, 6 runs (100 atoms): 751 to 3,841 s each on 16 vCPUs (AMD EPYC).", "r²SCAN response to a field in VASP, 3 runs (100 atoms): 1,718 to 2,807 s each on 16 vCPUs (AMD EPYC, Intel Xeon).", "r²SCAN+rVV10 force constants in VASP, 2 runs (100 atoms): 497 to 682 s each on 16 vCPUs (AMD EPYC).", "r²SCAN+rVV10 elastic constants in VASP, 6 runs (100 atoms): 769 to 1,236 s each on 16 vCPUs (AMD EPYC, Intel Xeon).", "HSE06 levels in VASP, 4 runs (100 atoms): 217 to 424 s each on 16 vCPUs (AMD EPYC).", "r²SCAN optical spectrum in VASP, 4 runs (100 atoms): 470 to 1,241 s each on 16 vCPUs (AMD EPYC).", "r²SCAN+rVV10 force constants in VASP, with no result: 168 s on 16 vCPUs (AMD EPYC).", "r²SCAN response to a field in VASP, with no result: 9,150 s on 16 vCPUs (AMD EPYC)."]}